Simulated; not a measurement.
{"formula": "KNaS2O7", "space_group": "P-1", "property": "electric field gradients and quadrupole couplings", "method": {"name": "r²SCAN", "program": "dft", "known_error": "In our tests on 74 crystals, 83 quadrupole couplings of various elements lay typically 10% from the measured ones, and within 25% four times in five, though small ones can be far off."}, "notes": ["The gradients are for atoms at rest. Vzz is the tensor's principal value of largest size. A coupling is the size of eQVzz/h, for the isotope's tabulated quadrupole moment Q (Stone, IAEA, INDC(NDS)-0833, 2021). A site's number counts its element's sites in the structure's order.", "The remaining notes are on the crystal's structure and ground state.", "The gap in r²SCAN is typically 20 to 30% too narrow, by our tests."], "caution": "Some of these results are doubtful; see the notes after them.", "structure": {"cell": {"a": 5.887, "b": 7.161, "c": 7.41, "alpha": 100.98, "beta": 90.63, "gamma": 95.45}, "sites": [["K", "2i", 0.2179, 0.2778, 0.4333], ["Na", "2i", 0.1952, 0.1516, 0.9003], ["S", "2i", 0.2808, 0.671, 0.9039], ["S", "2i", 0.2982, 0.7787, 0.3067], ["O", "2i", 0.1087, 0.8953, 0.3085], ["O", "2i", 0.1073, 0.8019, 0.8943], ["O", "2i", 0.2266, 0.4815, 0.7964], ["O", "2i", 0.2804, 0.6544, 0.4394], ["O", "2i", 0.2682, 0.6217, 0.1126], ["O", "2i", 0.4804, 0.1154, 0.6952], ["O", "2i", 0.4898, 0.2436, 0.1134]], "relaxed_in": "r²SCAN", "starting_structure": "a calculated one from the Materials Project"}, "values": {"sites": {"K": {"Vzz_1e21_V_per_m2": -1.64, "asymmetry": 0.66, "isotope": "39K", "quadrupole_coupling_size_MHz": 2.38, "highest_NQR_line_MHz": 1.28}, "Na": {"Vzz_1e21_V_per_m2": 1.09, "asymmetry": 0.89, "Vzz_axis": "at 90° to its shortest bond (to O)", "isotope": "23Na", "quadrupole_coupling_size_MHz": 2.74, "highest_NQR_line_MHz": 1.54}, "S1": {"Vzz_1e21_V_per_m2": 8.23, "asymmetry": 0.15, "isotope": "33S", "quadrupole_coupling_size_MHz": 13.8, "highest_NQR_line_MHz": 6.93}, "S2": {"Vzz_1e21_V_per_m2": 8.08, "asymmetry": 0.09, "isotope": "33S", "quadrupole_coupling_size_MHz": 13.6, "highest_NQR_line_MHz": 6.79}, "O1": {"Vzz_1e21_V_per_m2": 13.0, "asymmetry": 0.18, "isotope": "17O", "quadrupole_coupling_size_MHz": 8.04, "highest_NQR_line_MHz": 2.39}, "O2": {"Vzz_1e21_V_per_m2": 13.3, "asymmetry": 0.19, "isotope": "17O", "quadrupole_coupling_size_MHz": 8.22, "highest_NQR_line_MHz": 2.45}, "O3": {"Vzz_1e21_V_per_m2": 12.9, "asymmetry": 0.27, "isotope": "17O", "quadrupole_coupling_size_MHz": 8.01, "highest_NQR_line_MHz": 2.37}, "O4": {"Vzz_1e21_V_per_m2": 12.6, "asymmetry": 0.21, "isotope": "17O", "quadrupole_coupling_size_MHz": 7.81, "highest_NQR_line_MHz": 2.32}, "O5": {"Vzz_1e21_V_per_m2": 17.2, "asymmetry": 0.75, "isotope": "17O", "quadrupole_coupling_size_MHz": 10.6, "highest_NQR_line_MHz": 2.93}, "O6": {"Vzz_1e21_V_per_m2": 12.9, "asymmetry": 0.18, "isotope": "17O", "quadrupole_coupling_size_MHz": 7.97, "highest_NQR_line_MHz": 2.37}, "O7": {"Vzz_1e21_V_per_m2": 13.1, "asymmetry": 0.26, "isotope": "17O", "quadrupole_coupling_size_MHz": 8.09, "highest_NQR_line_MHz": 2.4}}}, "ground_state": {"method": "r²SCAN", "program": "dft", "energy_above_hull_meV_per_atom": 0, "magnetic_order": "none"}, "notes_on_the_results": {"notes": ["Where the asymmetry is near 1, Vzz's sign and axis say little."]}, "run_times": {"this_property": ["r²SCAN single point with electric field gradients (22 atoms, 144 k-points): 11 s on 16 vCPUs (AMD EPYC)."]}}